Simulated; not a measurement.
{"formula": "PbAuF4", "space_group": "P-1", "property": "orbital make-up of the electronic states", "method": {"name": "r²SCAN+rVV10, with Löwdin's projections of the states", "program": "our DFT code", "known_error": "In our tests on 61 crystals, our DFT code and VASP agreed within 0.05 eV on a centre and 1 point on a share nine times in ten, but another choice of orbitals often changes a share by 10 to 60% of itself, and typically moves a centre by 0.1 eV, or by 0.3 for an early metal's d and 0.7 for a metal's p."}, "notes": ["Our DFT code projects the states on free atoms' orbitals, made orthogonal by Löwdin's method, and our own script averages over energy, so counts and shares are approximate.", "A shell's centre is the mean energy of the middle 80% of its filled states, over all its element's atoms, and its marks are the means around their 10% and 90% points. Its count includes its share of the bonds, so a formally empty shell has one too.", "What a shell has below the lowest energy that is counted, as in the 2s bands of N, O and F, is left out, so its count can be short.", "Energies are from the valence-band top, and states are counted down to −12 eV, or −17 for Pb 6s. A shell may have gaps between its marks, so its centre is a mean and needn't be a level. Weight in a distant band can pull a mark far out, and the centre too.", "The shares of the highest filled and the lowest empty state are means over any states that are degenerate with them. Those within 0.3 eV can differ, since a flatter band nearby can outweigh that state.", "The rest of the states lies in shells that aren't named, such as most elements' outer s, or in no orbital, as between the atoms. Most metals' empty p shells aren't projected on, so their neighbours' counts and shares take in part of that weight.", "These states are calculated without spin–orbit coupling, which would split Au 5d and Pb 6p.", "The remaining notes are on the crystal's structure and ground state.", "In our tests on compounds of Rh, Ir, Pd, Pt or Au with oxygen or a halogen, the gap in r²SCAN+rVV10 was typically 30 to 50% narrower than HSE06's, which may itself be too wide."], "caution": "The crystal's structure or ground state is in some doubt; see the notes after the results.", "values": {"filled_shells": {"Pb 6s": {"electrons_per_atom": 1.9, "centre_eV": -4.27, "lower_mark_eV": -7.0, "upper_mark_eV": -0.3}, "Pb 6p": {"electrons_per_atom": 0.7, "centre_eV": -3.32, "lower_mark_eV": -5.4, "upper_mark_eV": -1.1}, "Au 5d": {"electrons_per_atom": 9.0, "centre_eV": -3.06, "lower_mark_eV": -6.0, "upper_mark_eV": -1.0}, "F 2p": {"electrons_per_atom": 5.6, "centre_eV": -3.13, "lower_mark_eV": -5.7, "upper_mark_eV": -1.2}}, "shares_within_0.3_eV_of_the_valence_band_top_percent": {"F 2p": 53, "Pb 6s": 29, "Au 5d": 12, "Pb 6p": 3, "the rest": 3}, "shares_within_0.3_eV_of_the_conduction_band_bottom_percent": {"Au 5d": 57, "F 2p": 35, "Pb 6p": 2, "Pb 6s": 1, "the rest": 5}, "shares_of_the_highest_filled_state_percent": {"F 2p": 54, "Pb 6s": 30, "Au 5d": 14, "Pb 6p": 1, "the rest": 2}, "shares_of_the_lowest_empty_state_percent": {"Au 5d": 58, "F 2p": 31, "Pb 6p": 5, "Pb 6s": 1, "the rest": 5}}, "structure": {"cell": {"a": 4.395, "b": 6.888, "c": 7.069, "alpha": 68.15, "beta": 74.3, "gamma": 78.77}, "sites": [["Pb", "2i", -0.1105, 0.348, 0.3504], ["Au", "2i", 0.3403, 0.0365, 0.8655], ["F", "2i", 0.0734, 0.0763, 0.6488], ["F", "2i", 0.1207, 0.2945, 0.9167], ["F", "2i", 0.3006, 0.501, 0.3869], ["F", "2i", 0.5333, 0.7814, 0.8074]], "relaxed_in": "r²SCAN+rVV10", "starting_structure": "a calculated one from the Alexandria database"}, "ground_state": {"method": "r²SCAN+rVV10", "program": "our DFT code", "energy_above_hull_meV_per_atom": 18, "magnetic_order": "none"}, "notes_on_the_results": {"notes": ["The remaining notes are on the crystal's structure and ground state.", "The crystal's relaxation moved far from the starting structure.", "The crystal's strongest bonds, judged by their lengths, formed layers before its relaxation, and now form a three-dimensional network.", "Started from a learned potential's guess instead, DFT relaxes the crystal into another form, with space group P-1 and 15.81 Å³ per atom, which is 13 meV per atom lower, and which the energy above the hull doesn't count."]}, "run_times": {"this_property": ["Our DFT code, r²SCAN+rVV10 single point with density of states (12 atoms, 96 k-points, 1,053-point k-mesh for the density of states): 45 s on 16 vCPUs (Intel Xeon)."]}}